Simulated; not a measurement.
{"molecule": "AlMe2(NiPr2)", "what": "The cross section and rate for the ionisation of (diisopropylamido)dimethylaluminium by electrons, with its polarisability, in the gas", "formula": "C8H20AlN", "ligands": {"Me": "methyl", "NiPr2": "diisopropylamido"}, "about": "Each species is calculated as one molecule in vacuum, in its lowest form found. Molecules are chosen to fill series, and some have never been made.", "series": ["The ions of MMe2(NiPr2), in the gas", "The ions of Al(NiPr2)X2, in the gas", "The ions of AlMe2X, in the gas"], "method": {"structure": "The lowest form found of the neutral, a singlet, from starts that the learned potential OrbMol-v2 proposed. It was relaxed in ωB97X-D3(BJ), in PySCF.", "cross_section": "The binary-encounter-Bethe (BEB) model of Kim and Rudd (Phys. Rev. A 50, 3954), a formula with no fitted constant, on the binding and kinetic energies of Hartree–Fock orbitals from PySCF 2.15.1. Those are in def2-TZVP. The level with the largest share (99%) of the orbital that ωB97X-D3(BJ)'s ion lacks is moved to ωB97M-V's vertical ionisation energy, as is any that lies above that, and the others keep Hartree–Fock's energies, which are often too deep. The rates depend strongly on those levels, so they're rougher than the peak. It's the total over all the ions that a collision gives, but leaves out excitation followed by autoionisation. Orbitals of like energies are listed together. Atoms beyond Ne have that basis uncontracted, and SBKJC core potentials, after Huo and Kim (Chem. Phys. Lett. 319, 576). Ionisation from those cores is left out.", "on_G₀W₀'s_levels": "The same sum, on ωB97X-D3(BJ)'s orbitals in that basis, with their binding energies from PySCF's G₀W₀ (density-fitted, by analytic continuation), and with no level moved. Each estimates a band of the photoelectron spectrum, without spin–orbit coupling, though beyond about 20 eV a real band often breaks up into satellites. Levels that DFT puts deeper than 40 eV only keep DFT's energies, and are marked so. A level's make-up is Löwdin's, in the free atoms' orbitals.", "dipole_and_polarisability": "ωB97M-V without its VV10 term, in PySCF, with all electrons in x2c-TZVPPall and diffuse functions. The polarisability is the electronic part alone, from the dipole in small static fields."}, "checks_against_measurements": ["On 13 measured peak cross sections of main-group molecules (etchants, CO2 and halides of Si, Ga, Ge and Sn), BEB on Hartree–Fock's levels is off by a mean of 1.54 Å² (20.6%), and it misses the limits that were set beforehand (20% in values, 50% in their differences, and 85% of those with the right sign). Its mean signed error is -9.8%, and its largest is 3.71 Å². Its differences between related molecules are 38% off, and 10 of the 11 that are clearly not zero have the right sign. On those 13, BEB on G₀W₀'s levels is off by 22.7%, and misses the limits too. On 7 more (alcohols, oxides of nitrogen and C2H2), which are too few to judge, the two are off by 12.5% and 20.6%, or 16.1% and 19.5% with a rough value for SiMe4.", "The rates, and the cross sections away from the peak, aren't checked.", "On 240 measured photoelectron bands up to 20 eV, of 50 small closed-shell molecules with no metal (matched in order), G₀W₀ is off by a mean of 0.24 eV (1.6%) and at most 1.0 eV, which passes the limit of 3% that was set beforehand. On 58 measured first bands of closed shells, many with heavy atoms, G₀W₀ is off by a mean of 0.15 eV (1.3%) and at most 0.5 eV, which passes the limit of 3% that was set beforehand. Radicals' aren't checked.", "On 16 measured polarisabilities (of hydrides, halides, three metallocenes and OsO4), ωB97M-V is off by a mean of 0.31 Å³ (3.6%), which passes the limit of 6% that was set beforehand, as do its trends. It had no case like this one, so this counts as unchecked."], "vertical_ionisation_energy_eV": {"ωB97M-V": 7.83, "PBE0-D3(BJ)": 7.64, "r²SCAN-D4": 7.58, "B2GP-PLYP-D3(BJ)": 7.82}, "Hartree–Fock_orbitals_[binding_eV,kinetic_eV,electrons]": [[9.2, 42.9, 2, "moved to the ionisation energy"], [10.6, 27.8, 2], [11.4, 35.4, 2], [12.4, 33.7, 2], [12.8, 28.6, 2], [12.8, 33.5, 2], [13.4, 32.2, 4], [14.3, 26.5, 10], [14.7, 24.9, 4], [15.1, 27.7, 2], [15.5, 26.7, 2], [15.9, 27.5, 4], [16.8, 28.7, 2], [17.8, 27.2, 2], [20.2, 35.1, 2], [22.0, 35.0, 2], [24.7, 31.8, 4], [25.2, 34.8, 4], [26.5, 40.1, 2], [28.6, 36.0, 2], [32.2, 43.2, 2], [305.1, 435.9, 16], [422.1, 601.9, 2]], "BEB_cross_section_Å²": {"8 eV": 0.0307, "10 eV": 0.429, "12 eV": 1.03, "15 eV": 3.11, "20 eV": 9.23, "30 eV": 18.1, "50 eV": 25.5, "70 eV": 27.0, "100 eV": 26.2, "200 eV": 20.6, "500 eV": 12.0, "1000 eV": 7.22}, "its_peak": {"eV": 73, "Å²": 27.0}, "BEB_rate_coefficient_for_Maxwellian_electrons_m³_per_s": {"kT = 2 eV": {"value": 7e-16, "with_the_methods'_highest_and_lowest_ionisation_energies": [7e-16, 7.8e-16]}, "kT = 3 eV": {"value": 5.1e-15, "with_the_methods'_highest_and_lowest_ionisation_energies": [5.1e-15, 5.4e-15]}, "kT = 5 eV": {"value": 3.3e-14, "with_the_methods'_highest_and_lowest_ionisation_energies": [3.3e-14, 3.4e-14]}, "kT = 10 eV": {"value": 1.8e-13, "with_the_methods'_highest_and_lowest_ionisation_energies": [1.8e-13, 1.8e-13]}}, "on_G₀W₀'s_levels": {"G₀W₀_levels_[binding_eV,kinetic_eV,electrons,make-up]": [[8.2, 43.6, 2, "69% N 2p"], [10.0, 28.7, 2, "76% C 2p"], [10.5, 36.8, 2, "45% C 2p, 25% N 2p"], [11.6, 34.3, 2, "53% C 2p, 36% H 1s"], [12.0, 28.9, 2, "63% C 2p, 25% H 1s"], [12.0, 34.6, 2, "74% C 2p, 24% H 1s"], [12.6, 32.9, 4, "57% C 2p, 30% H 1s"], [13.5, 27.0, 10, "58% C 2p, 36% H 1s"], [13.9, 25.2, 4, "58% C 2p, 36% H 1s"], [14.1, 28.3, 2, "69% C 2p, 28% H 1s"], [14.6, 28.1, 4, "58% C 2p, 25% H 1s"], [14.8, 27.3, 2, "63% C 2p, 28% H 1s"], [15.5, 29.4, 2, "61% C 2p, 20% H 1s"], [16.4, 28.1, 2, "60% C 2p, 20% H 1s"], [18.1, 35.3, 2, "35% C 2p, 26% H 1s"], [19.7, 35.8, 2, "30% C 2s, 28% H 1s"], [21.7, 32.5, 4, "51% C 2s, 39% H 1s"], [22.2, 35.7, 4, "48% C 2s, 33% H 1s"], [22.9, 41.2, 2, "36% C 2s, 22% H 1s"], [24.8, 36.9, 2, "61% C 2s, 21% H 1s"], [27.3, 43.5, 2, "35% C 2s, 34% N 2s"], [279.2, 435.5, 16, "99% C 1s", "DFT's"], [391.1, 601.4, 2, "100% N 1s", "DFT's"]], "BEB_cross_section_Å²": {"10 eV": 0.333, "12 eV": 1.16, "15 eV": 4.26, "20 eV": 11.3, "30 eV": 21.2, "50 eV": 28.8, "70 eV": 30.2, "100 eV": 29.0, "200 eV": 22.6, "500 eV": 13.0, "1000 eV": 7.85}, "its_peak": {"eV": 70, "Å²": 30.2}, "BEB_rate_coefficient_for_Maxwellian_electrons_m³_per_s": {"kT = 2 eV": 7.9e-16, "kT = 3 eV": 6.2e-15, "kT = 5 eV": 4.1e-14, "kT = 10 eV": 2.1e-13}, "agreement": "Its first level, at 8.15 eV, is 4% above ωB97M-V's vertical ionisation energy. Its peak is 12% above that on Hartree–Fock's levels, and its rate at kT = 3 eV is 21% above theirs."}, "in_ωB97M-V": {"dipole_moment_D": 0.58, "mean_polarisability_Å³": 20.0}, "atoms_in_ωB97X-D3(BJ)_Å": "Al 0.000 0.000 0.000; C -1.221 -0.929 1.217; H -2.026 -1.457 0.677; H -1.701 -0.225 1.918; H -0.700 -1.689 1.824; C 0.263 1.930 0.185; H 0.252 2.218 1.250; H 1.189 2.323 -0.261; H -0.578 2.469 -0.289; C 1.072 0.633 -3.131; C 1.733 -0.451 -2.273; C 3.040 0.044 -1.645; N 0.807 -0.974 -1.260; C 0.539 -2.417 -1.328; C -0.192 -2.819 -2.615; C 1.797 -3.266 -1.106; H 0.161 0.240 -3.608; H 1.754 0.989 -3.921; H 0.788 1.502 -2.517; H 1.997 -1.277 -2.954; H 3.520 -0.761 -1.069; H 3.750 0.391 -2.415; H 2.850 0.884 -0.959; H -0.145 -2.644 -0.493; H -1.124 -2.243 -2.723; H 0.426 -2.636 -3.509; H -0.446 -3.892 -2.604; H 1.545 -4.339 -1.082; H 2.278 -3.002 -0.152; H 2.535 -3.119 -1.912", "run_times": ["ωB97X-D3(BJ) relaxations of a neutral species, with its vibrations, and its single points in four functionals and with spin–orbit coupling, and its ions at that structure, its Hartree–Fock orbitals and its dipole in small fields, in PySCF (30 atoms): 1,050 s on 16 vCPUs (Intel Xeon).", "ωB97X-D3(BJ) single points of a neutral and its cation, with the neutral's Hartree–Fock orbitals and G0W0 levels, in PySCF (30 atoms): 199 s on 16 vCPUs (Intel Xeon)."]}